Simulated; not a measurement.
{"series": "A molecule breaks one of a surface atom's bonds (the etchant: HF; the proton's relay: none; the surface: β-Si₃N₄(0001) with 6.0 NH₂ and 6.0 NH per nm²; the site: 1; the bond: to *N (a back bond); the atom's end groups: F₂; the atom's bonds to the solid: 2; the earlier steps: 1 × HF)", "what_changes": "the reacting element", "about": "These values are gathered from the members' own records, and the series may have further members that aren't given here. A pair of members is compared in the methods that have both. The methods disagree on it if two put it in opposite orders, each by more than any stated margin, and it's otherwise too close to tell if one is within that margin. Signs are counted likewise. A percentage is null where the mean size is within the margin. Agreement between methods doesn't show that they're right.", "quantities": [{"quantity": "the barrier from the lowest earlier minimum on the surface to the saddle, in eV", "methods_and_checks": ["Plane-wave PAW DFT on slabs in the DFT code, with no zero-point terms. A learned potential proposed the structures, r²SCAN+rVV10 converged them, and any other method is a single point on those. Where 17 saddles from the same search were set against experiments, mostly for small molecules on silicon and metals, r²SCAN+rVV10's energy from the gas was off by 0.38 eV on average (70% of their mean size), and too low in 16. Against seven measured activation energies of eliminations from silanes, halodisilanes and germanes in the gas, r²SCAN+rVV10 with zero-point terms was off by 0.18 eV on average (8%), and missed our mark on the changes between like reactions (0.28 eV off, or about 100% of their mean size). On those molecules ωB97M-V (7%) and CCSD(T) (5%) met our marks. The highest step of one atom's removal didn't predict the measured activation energies of eight whole etches of Si and SiO₂, and missed our mark. Three of those, all by halogens or their atoms, had a stage for which no path to a stable product was found, and the other five were off by 0.8 eV on average (about 80%). RPBE has no dispersion term, so can put a state that dispersion binds, as it does a large adsorbed molecule, far too high. The methods' agreement is therefore also counted without it."], "agreement": {"margin": 0.03, "all methods but RPBE": {"on_each_pair's_order": {"agree": 1, "disagree": 0}}, "all methods": {"on_each_pair's_order": {"agree": 1, "disagree": 0}}, "HSE06-D3(BJ) against r²SCAN+rVV10": {"on_each_pair's_order": {"agree": 1, "disagree": 0}, "mean_difference": 0.17, "mean_absolute_difference_as_percent_of_the_mean_size": 18.9}, "rev-vdW-DF2 against r²SCAN+rVV10": {"on_each_pair's_order": {"agree": 1, "disagree": 0}, "mean_difference": 0.065, "mean_absolute_difference_as_percent_of_the_mean_size": 7.2}, "ωB97M-V against r²SCAN+rVV10": {"on_each_pair's_order": {"agree": 1, "disagree": 0}, "mean_difference": 0.01, "mean_absolute_difference_as_percent_of_the_mean_size": 3.3}, "RPBE against r²SCAN+rVV10": {"on_each_pair's_order": {"agree": 1, "disagree": 0}, "mean_difference": 0.365, "mean_absolute_difference_as_percent_of_the_mean_size": 40.6}}}, {"quantity": "the largest rise on the whole way from the reactants to the products, any desorption included, in eV", "methods_and_checks": ["Plane-wave PAW DFT on slabs in the DFT code, with no zero-point terms. A learned potential proposed the structures, r²SCAN+rVV10 converged them, and any other method is a single point on those. Where 17 saddles from the same search were set against experiments, mostly for small molecules on silicon and metals, r²SCAN+rVV10's energy from the gas was off by 0.38 eV on average (70% of their mean size), and too low in 16. Against seven measured activation energies of eliminations from silanes, halodisilanes and germanes in the gas, r²SCAN+rVV10 with zero-point terms was off by 0.18 eV on average (8%), and missed our mark on the changes between like reactions (0.28 eV off, or about 100% of their mean size). On those molecules ωB97M-V (7%) and CCSD(T) (5%) met our marks. The highest step of one atom's removal didn't predict the measured activation energies of eight whole etches of Si and SiO₂, and missed our mark. Three of those, all by halogens or their atoms, had a stage for which no path to a stable product was found, and the other five were off by 0.8 eV on average (about 80%). RPBE has no dispersion term, so can put a state that dispersion binds, as it does a large adsorbed molecule, far too high. The methods' agreement is therefore also counted without it."], "agreement": {"margin": 0.03, "all methods but RPBE": {"on_each_pair's_order": {"agree": 1, "disagree": 0}}, "all methods": {"on_each_pair's_order": {"agree": 1, "disagree": 0}}, "HSE06-D3(BJ) against r²SCAN+rVV10": {"on_each_pair's_order": {"agree": 1, "disagree": 0}, "mean_difference": 0.17, "mean_absolute_difference_as_percent_of_the_mean_size": 18.9}, "rev-vdW-DF2 against r²SCAN+rVV10": {"on_each_pair's_order": {"agree": 1, "disagree": 0}, "mean_difference": 0.065, "mean_absolute_difference_as_percent_of_the_mean_size": 7.2}, "ωB97M-V against r²SCAN+rVV10": {"on_each_pair's_order": {"agree": 1, "disagree": 0}, "mean_difference": 0.01, "mean_absolute_difference_as_percent_of_the_mean_size": 3.3}, "RPBE against r²SCAN+rVV10": {"on_each_pair's_order": {"agree": 1, "disagree": 0}, "mean_difference": 0.365, "mean_absolute_difference_as_percent_of_the_mean_size": 40.6}}}, {"quantity": "the saddle's energy from the gas, in eV", "methods_and_checks": ["Plane-wave PAW DFT on slabs in the DFT code, with no zero-point terms. A learned potential proposed the structures, r²SCAN+rVV10 converged them, and any other method is a single point on those. Where 17 saddles from the same search were set against experiments, mostly for small molecules on silicon and metals, r²SCAN+rVV10's energy from the gas was off by 0.38 eV on average (70% of their mean size), and too low in 16. Against seven measured activation energies of eliminations from silanes, halodisilanes and germanes in the gas, r²SCAN+rVV10 with zero-point terms was off by 0.18 eV on average (8%), and missed our mark on the changes between like reactions (0.28 eV off, or about 100% of their mean size). On those molecules ωB97M-V (7%) and CCSD(T) (5%) met our marks. The highest step of one atom's removal didn't predict the measured activation energies of eight whole etches of Si and SiO₂, and missed our mark. Three of those, all by halogens or their atoms, had a stage for which no path to a stable product was found, and the other five were off by 0.8 eV on average (about 80%). RPBE has no dispersion term, so can put a state that dispersion binds, as it does a large adsorbed molecule, far too high. The methods' agreement is therefore also counted without it."], "agreement": {"margin": 0.03, "all methods but RPBE": {"on_each_pair's_order": {"agree": 1, "disagree": 0}}, "all methods": {"on_each_pair's_order": {"agree": 1, "disagree": 0}}, "HSE06-D3(BJ) against r²SCAN+rVV10": {"on_each_pair's_order": {"agree": 1, "disagree": 0}, "mean_difference": 0.225, "mean_absolute_difference_as_percent_of_the_mean_size": 102.3}, "rev-vdW-DF2 against r²SCAN+rVV10": {"on_each_pair's_order": {"agree": 1, "disagree": 0}, "mean_difference": 0.105, "mean_absolute_difference_as_percent_of_the_mean_size": 47.7}, "ωB97M-V against r²SCAN+rVV10": {"on_each_pair's_order": {"agree": 1, "disagree": 0}, "mean_difference": 0.165, "mean_absolute_difference_as_percent_of_the_mean_size": 75.0}, "RPBE against r²SCAN+rVV10": {"on_each_pair's_order": {"agree": 1, "disagree": 0}, "mean_difference": 0.7, "mean_absolute_difference_as_percent_of_the_mean_size": 318.2}}}, {"quantity": "the adsorption energy, in eV", "methods_and_checks": ["Plane-wave PAW DFT on slabs in the DFT code, with no zero-point terms. A learned potential proposed the structures, r²SCAN+rVV10 converged them, and any other method is a single point on those. Where 17 saddles from the same search were set against experiments, mostly for small molecules on silicon and metals, r²SCAN+rVV10's energy from the gas was off by 0.38 eV on average (70% of their mean size), and too low in 16. Against seven measured activation energies of eliminations from silanes, halodisilanes and germanes in the gas, r²SCAN+rVV10 with zero-point terms was off by 0.18 eV on average (8%), and missed our mark on the changes between like reactions (0.28 eV off, or about 100% of their mean size). On those molecules ωB97M-V (7%) and CCSD(T) (5%) met our marks. The highest step of one atom's removal didn't predict the measured activation energies of eight whole etches of Si and SiO₂, and missed our mark. Three of those, all by halogens or their atoms, had a stage for which no path to a stable product was found, and the other five were off by 0.8 eV on average (about 80%). RPBE has no dispersion term, so can put a state that dispersion binds, as it does a large adsorbed molecule, far too high. The methods' agreement is therefore also counted without it."], "agreement": {"margin": 0.03, "all methods but RPBE": {"on_each_pair's_order": {"agree": 0, "disagree": 0, "too_close_to_tell": 1}}, "all methods": {"on_each_pair's_order": {"agree": 0, "disagree": 0, "too_close_to_tell": 1}}, "HSE06-D3(BJ) against r²SCAN+rVV10": {"on_each_pair's_order": {"agree": 0, "disagree": 0, "too_close_to_tell": 1}, "mean_difference": 0.055, "mean_absolute_difference_as_percent_of_the_mean_size": 6.1}, "rev-vdW-DF2 against r²SCAN+rVV10": {"on_each_pair's_order": {"agree": 0, "disagree": 0, "too_close_to_tell": 1}, "mean_difference": 0.04, "mean_absolute_difference_as_percent_of_the_mean_size": 4.4}, "ωB97M-V against r²SCAN+rVV10": {"on_each_pair's_order": {"agree": 0, "disagree": 0, "too_close_to_tell": 1}, "mean_difference": 0.15, "mean_absolute_difference_as_percent_of_the_mean_size": 16.7}, "RPBE against r²SCAN+rVV10": {"on_each_pair's_order": {"agree": 0, "disagree": 0, "too_close_to_tell": 1}, "mean_difference": 0.33, "mean_absolute_difference_as_percent_of_the_mean_size": 36.7}}}, {"quantity": "the reaction energy, in eV"}]}